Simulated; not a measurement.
{"formula": "Zr4InSbN2", "space_group": "P-6m2", "property": "plasma frequency and Fermi velocity", "method": {"name": "r²SCAN", "program": "The DFT code and BoltzTraP2 26.3.1", "known_error": "In our tests on 28 metals, its plasma frequencies missed the measured ones by 13% in the median and were mostly too high, most of all in the magnets Fe and FeSn, at 1.7 and 2.6 times the measured."}, "notes": ["BoltzTraP2 interpolated the bands from 120 irreducible k-points. The sums over the Fermi surface are at 300 K, without spin–orbit coupling. The plasma frequency is Drude's, unscreened. All electrons are taken to have one mean free path λ, which isn't calculated. Correlations that make electrons heavier are left out."], "values": {"plasma_frequency_eV": 3.64, "rms_fermi_velocity_1e5_m_per_s": 4.22, "resistivity_times_mean_free_path_1e-16_ohm_m2": 17.1, "lowest_plasma_frequency_eV": 2.29, "highest_plasma_frequency_eV": 4.15, "resistivity_times_mean_free_path_along_best_axis_1e-16_ohm_m2": 13.1, "resistivity_times_mean_free_path_along_worst_axis_1e-16_ohm_m2": 43.2}, "structure": {"cell": {"a": 3.388, "c": 14.093}, "sites": [["Zr", "2g", 0, 0, 0.3434], ["Zr", "2h", "1/3", "2/3", 0.1739], ["In", "1a", 0, 0, 0], ["Sb", "1d", "1/3", "2/3", 0.5], ["N", "2i", "2/3", "1/3", 0.2561]], "relaxed_in": "r²SCAN", "starting_structure": "a calculated one from the Open Quantum Materials Database"}, "ground_state": {"method": "r²SCAN", "program": "dft", "energy_above_hull_meV_per_atom": 101, "magnetic_order": "none"}, "notes_on_the_results": {"notes": ["The plasma frequency is 4.15 eV in the ab plane and 2.29 along c, with a root mean square of 3.64. On their own k-mesh, these sums have 0.50 states per eV and atom at the Fermi level.", "The resistivity times λ is 13.1 × 10⁻¹⁶ Ω m² in the ab plane and 43.2 along c, with a harmonic mean of 17.1."]}, "run_times": {"this_property": ["r²SCAN single point with band energies, 2 runs (8 atoms, 432 k-points): 34 s (bands at 72 k-points) and 42 s (bands at 120 k-points) on 4 vCPUs (Intel Xeon).", "r²SCAN single point with band energies (8 atoms, 432 k-points, bands at 320 k-points): 12 s on 16 vCPUs (AMD EPYC).", "BoltzTraP2, band interpolation and Boltzmann transport, 2 runs (8 atoms, 8 bands): 7 s (72 irreducible k-points) and 7 s (120 irreducible k-points) on 4 vCPUs (AMD EPYC).", "Together these used 9.2 vCPU-minutes."]}}